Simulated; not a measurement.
{"formula": "Na2CePrSe4", "space_group": "P2/m", "property": "effective masses", "method": {"name": "r²SCAN+rVV10 without spin–orbit coupling or phonons, as the bare bands' conductivity masses, averaged over each edge's carriers at 300 K", "program": "Our DFT code and BoltzTraP2 26.3.1", "known_error": "We have no test on magnets or on bands as narrow as its holes', whose masses depend strongly on the functional, and whose real carriers often hop as small polarons."}, "notes": ["A carrier's mass is the harmonic mean over directions.", "The distance to the next band is the least at one k-point, among the states within 0.1 eV of the edge.", "Real 4f levels, which are left out, can lie within the gap, and then take the place of a band edge.", "The moments are held in their order, which a real crystal may have lost at 300 K. Another order, even of nearly the same energy, can halve or double a heavy mass.", "Values are capped at 50 mₑ. A heavier mass is only rough, and the interpolation's noise can make it far too light.", "The remaining notes are on the crystal's structure and ground state.", "Pr is calculated as trivalent, with its 4f electrons held in the core, so their moment and levels are left out. Its PAW file is pslibrary's, regenerated with an added f projector that was set by agreement with VASP.", "r²SCAN leaves the 4f electron of trivalent Ce at the Fermi level, which can make an insulator a metal. A partly filled 4f shell has several states in r²SCAN, and a calculation can end in one that is up to 0.1 eV per atom above the lowest.", "r²SCAN+rVV10 can choose the wrong magnetic order, or give one to a crystal that really has none."], "caution": "Some of these results are doubtful; see the notes after them.", "structure": {"cell": {"a": 7.297, "b": 4.291, "c": 7.432, "beta": 109.84}, "sites": [["Na", "1a", 0, 0, 0], ["Na", "1f", 0, 0.5, 0.5], ["Ce", "1e", 0.5, 0.5, 0], ["Pr", "1g", 0.5, 0, 0.5], ["Se", "2m", 0.2591, 0, 0.7534], ["Se", "2n", 0.2584, 0.5, 0.2523]], "relaxed_in": "r²SCAN+rVV10", "starting_structure": "a calculated one from the Alexandria database"}, "values": {"electron_mass_mₑ": 0.71, "electron_masses_by_direction_mₑ": {"along b": 0.64, "at 15° from the normal to the bc plane": 0.72, "at 15° from c": 0.76}, "electron_density_of_states_mass_mₑ": 1.3, "effective_density_of_conduction_states_at_300_K_per_cm3": 3.6e+19, "distance_to_the_next_conduction_band_of_its_spin_eV": 0.0, "hole_mass_mₑ": "over 50", "hole_masses_by_direction_mₑ": {"at 17° from a": "over 50", "at 17° from the normal to the ab plane": "over 50", "along b": "over 50"}, "hole_density_of_states_mass_mₑ": 28, "effective_density_of_valence_states_at_300_K_per_cm3": 3.7e+21, "distance_to_the_next_valence_band_of_its_spin_eV": 1.46}, "ground_state": {"method": "r²SCAN+rVV10", "program": "our DFT code", "energy_above_hull_meV_per_atom": 0, "magnetic_order_without_the_4f_moments_of_Pr": "antiferromagnetic", "kind_of_order_is_decided_in_this_method": false}, "notes_on_the_results": {"notes": ["Holes: 720 mₑ at 17° from a, 1600 at 17° from the normal to the ab plane and 3000 along b, with a harmonic mean of 1300. Their density-of-states mass, with all bands and valleys, is 27.7 mₑ. At the edge's own wavevector, the next band of its spin lies 1.48 eV lower. Among the states within 0.1 eV of the edge, that vertical distance falls to about 1.46 eV.", "The gap of these bands, 0.83 eV, is well under HSE06's, 2.69, so their edges may be other states than the real ones, or have other shapes.", "The conduction band may be cerium's 4f, which r²SCAN misplaces.", "The magnetic cell is twice as large as the crystal's primitive cell. That folds the bands, so the next band can be the same one, brought from another wavevector.", "The remaining notes are on the crystal's structure and ground state.", "The magnetic order is undecided, since the lowest states are too close to rank with confidence.", "Beside the open 4f shell of trivalent Ce, the gap in r²SCAN+rVV10 usually opens at the 4f levels, and one of this size was typically a third of HSE06's in our tests."]}, "run_times": {"this_property": ["Our DFT code, r²SCAN+rVV10 single point with band energies, 6 runs (16 atoms, 90 k-points, spin-polarised): from 63 s (bands at 88 k-points) to 6.4 min (bands at 258 k-points) on 16 vCPUs, summing to 19 min.", "BoltzTraP2, band interpolation and Boltzmann transport (16 atoms, 14 bands, 553 irreducible k-points): 19 s on 4 vCPUs (Intel Xeon).", "Together these used 5.2 vCPU-hours."]}}